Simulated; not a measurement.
{"fragment": "AlH3(N(CH3)3)", "formula": "AlC3H12N", "covered_by": "tmm*, 2 in the cell, or 1.9 a nm²", "abbreviations": {"tmm": "trimethylenemethane, C4H6"}, "face": "RuAl(100)", "about": "Part of a network of reactions for the thermal atomic layer deposition of RuAl on itself. The slab was cut from the crystal at rev-vdW-DF2's lattice (a = 2.993 Å), and is 8.8 Å thick, with its lowest 57% of atoms held and Al outermost. In rev-vdW-DF2 it had the lowest surface energy of 8 endings of 5 low-index faces that aren't polar, each in its smallest cell, at chemical potentials midway between those of the film's equilibria with its two neighbouring solids. In rev-vdW-DF2's tests of this slab with Cl, CO and an adatom, a finer k-mesh than the energies' moved an energy of adsorption by up to 0.02 eV (0.9%), a wider cell (where the site was the same) by 0.02 eV (0.9%), and more held layers by 0.02 eV (1.2%), where the percentages are of those energies' mean size.", "method": "Plane-wave PAW DFT in our DFT code. rev-vdW-DF2 made the structures and vibrations, from starts that learned potentials proposed, and r²SCAN+rVV10, optB88-vdW and RPBE are single points on those structures. optB88-vdW is close kin to rev-vdW-DF2, so their agreement shows little. RPBE has no dispersion, so it binds large fragments too weakly, to the slab and to each other. A star marks what is adsorbed. Energies are electronic, with no zero-point energy unless they say so. PET-MAD ran with D3 dispersion. The slab is Al48Ru36, with its lowest 48 atoms held, in a cell of 1.07 nm² by 30 Å, with a dipole correction. Its k-mesh is 2×2 shifted for structures and 3×3 for energies, which are extrapolated from a Gaussian smearing of 0.2 eV. Each energy had a search for lower electronic states. rev-vdW-DF2's also tested for a magnet, and the other methods have spin only where it found one. In a bond or a structure the slab's atoms are marked (s) and the layer's (l), and z is from the slab's highest atom under the layer alone. Atoms count as bonded within 1.22 times the sum of their covalent radii plus 0.1 Å, and hollows of different stacking aren't told apart. Wavenumbers are with the slab held still, so by the reduced mass the stretch of a bond to one of its atoms is too low, by up to about half where that atom is much the lighter. The layer is held still too, so the stretch of a heavy atom's bond to one of its light atoms can be several times too low. The layer's copies are spectators, and whatever the equation names is added to them. Every structure has that same count, which stay whole on the slab but are arranged anew, and its energy is taken against the layer alone, as its own search arranged it, which needn't be the lowest way. What is added can squeeze the spectators into the rest of a small cell, which can cost more than on a wide face at this coverage. Only a metal atom that is added, bare or in a complex, may bond to spectators, and not if one of its ligands is their like. Any other bond to one counts as another species, and so as another step. Whether such a layer would form, or last at a process's temperature, isn't tested here.", "the_layer_alone_in_rev-vdW-DF2": {"copies_by_their_bonds": {"C to 1 Al (×3)": 2}}, "known_errors": ["Against 9 binding energies of H, O and small molecules on Ru, Rh and Ir, derived from measurements, the mean absolute error was 0.33 eV (29% of the mean size) in rev-vdW-DF2, 0.49 (43%) in r²SCAN+rVV10, 0.33 (29%) in optB88-vdW and 0.29 (25%) in RPBE. In rev-vdW-DF2, all of them were too strong. RPBE's error is mostly that of NH₃ and two alkanes, which it binds too weakly or not at all. In rev-vdW-DF2, 7 differences between them of over 0.2 eV (0.61 on average) were 25% off, and 100% had the right sign. So rev-vdW-DF2 missed our pass mark (0.2 eV and 25%, with differences under 50% off and 85% right in sign). Trends between faces are barely tested. No measured case had a halogen, a precursor or a large ligand, or was on Mo or a compound.", "In all 26 whole reactions that were checked against tabulated enthalpies (of metal halides, carbonyls and RuO₄), all four methods put the way from the gaseous precursor to the film too far uphill, by a mean 1.6 to 1.9 eV a molecule (47% to 57% of the mean size). Their spread doesn't show this error, and how it's shared among the steps is unknown.", "That check is of clean faces. Among spectators only two values were checked, water's binding among O on Ru and CO's barrier to burning among O on Rh (with 0.44 of a layer, against the measured 0.5), and the mean absolute error was 0.18 eV (20% of the mean size) in rev-vdW-DF2, 0.33 (37%) in r²SCAN+rVV10, 0.18 (21%) in optB88-vdW and 0.27 (30%) in RPBE. These are too few for a pass.", "A lower arrangement may exist. A fragment that is no step's reactant has seldom had such a start.", "Of 161 random states and tops on covered faces, a search twice as long from another seed found one lower by over 0.1 eV for 29 (18%), by 1.12 eV at most, and only a higher one for 25. It found one for 1 of the 2 that had none.", "In 14 random cases with no spin in the narrower cells, VASP's r²SCAN+rVV10 gave the saddles' heights over their two ends within 0.008 eV of this program's on average (1.0% of their mean size), and 0.04 eV at worst."], "search": "The learned potential PET-MAD relaxed 56 starts, and then 32 changes to the lowest. The starts brought the free molecule down onto the layer or into a hole in it, or took its poses from the clean face, so a lower form may lie behind a barrier. Another learned potential relaxed the lowest again. DFT relaxed 4 of the proposed structures.", "reaction": "AlH3(N(CH3)3)(g) → AlH3(N(CH3)3)*", "its_energy_eV": {"covered": {"rev-vdW-DF2": -2.14, "r²SCAN+rVV10": -2.36, "optB88-vdW": -2.17, "RPBE": -1.06, "range": "1.30 eV, 67% of their mean size (0.22 eV without RPBE)", "signs": "agree"}, "clean": {"rev-vdW-DF2": -2.11, "r²SCAN+rVV10": -2.33, "optB88-vdW": -2.07, "RPBE": -1.28}}, "rise_from_the_clean_face_eV": {"rev-vdW-DF2": -0.03, "r²SCAN+rVV10": -0.03, "optB88-vdW": -0.09, "RPBE": 0.22, "range": "0.31 eV, of values near zero (0.06 eV without RPBE)", "signs": "differ, but only by RPBE's"}, "entrance": "PET-MAD pressed the molecule through the layer onto the slab and lifted it off in several ways, and DFT relaxed only the highest point of the lowest one or two, with the height of its centre held and springs that keep its bonds from stretching far, which can raise it. A point whose layer then moved by over 0.8 Å is passed over, so the easiest way in may be lower. It lay 3.2 Å from the slab, and at -0.40 eV against the free molecule in rev-vdW-DF2. So no clear barrier over the gas was seen, but the potential may hide one further in.", "in_rev-vdW-DF2": {"bonded": "Al to 4 Al and 1 Ru; H to 1 Al (×3)", "bonded_on_the_clean_face": "Al to 4 Al and 1 Ru; H to 1 Al (×3)", "bonds_to_the_slab_Å": {"Al1–Al(s)": [2.62, 2.68, 2.68, 2.82], "Al1–Ru(s)": [2.7], "H15–Al(s)": [1.84], "H16–Al(s)": [1.74], "H17–Al(s)": [1.75]}, "own_bonds_Å": {"Al1–N6": 2.12, "C2–N6": 1.49, "N6–C7": 1.48, "N6–C11": 1.49, "Al1–H15": 1.72, "Al1–H16": 1.81, "Al1–H17": 1.81}, "bader_charge_e": -0.62, "bader_charges_e": {"Al1": 1.89, "C2": 0.29, "N6": -1.11, "C7": 0.29, "C11": 0.28}, "work_function_eV": {"the_layer_alone": 3.76, "with_it": 2.8}, "wavenumbers_cm-1": "46 57 74 128 173 196 238 269 292 300 307 329 414 419 485 592 677 760 798 976 982 1033 1037 1074 1078 1100 1146 1206 1225 1226 1349 1370 1385 1390 1416 1420 1427 1429 1432 1446 1450 1460 2918 2923 2930 2990 3009 3018 3038 3042 3055", "to_the_nearest_spectators_Å": ["H9–H(l) 2.13", "H16–H(l) 2.30"], "structure_Å": "Al1 0.00 0.00 1.36; C2 -0.68 0.22 4.19; H3 -0.14 1.18 4.16; H4 -1.70 0.37 3.82; H5 -0.72 -0.14 5.23; N6 0.01 -0.77 3.34; C7 1.39 -0.99 3.85; H8 1.35 -1.37 4.88; H9 1.91 -1.71 3.20; H10 1.94 -0.04 3.83; C11 -0.72 -2.06 3.39; H12 -0.76 -2.43 4.44; H13 -0.21 -2.80 2.76; H14 -1.74 -1.92 3.01; H15 -0.33 1.67 1.61; H16 -1.77 -0.32 1.54; H17 1.77 0.32 1.57; Ru(s) 0.03 -0.10 -1.34; Al(s) -0.42 2.08 -0.18; Al(s) 2.21 0.33 -0.13; Al(s) -2.15 -0.51 -0.15; Al(s) 0.45 -2.27 -0.25; H(l) 3.65 -2.48 2.26; H(l) -3.62 0.81 2.31"}, "run_times": ["a search for a fragment's layers with the learned potential PET-MAD (144 atoms): 2,945 s on 16 vCPUs (AMD EPYC).", "anneals by molecular dynamics, and relaxations with a learned potential, and not DFT (104 atoms): 141 s on one shared H100.", "relaxations with a learned potential, and not DFT, 2 runs (104 to 121 atoms): 1 s each on one shared H100.", "rev-vdW-DF2 relaxation of a slab in our DFT code, 9 runs (104 to 121 atoms): 65 to 1,581 s each on 16 vCPUs (AMD EPYC, Intel Xeon).", "rev-vdW-DF2 single point on a slab in our DFT code, with a search for lower electronic states, 5 runs (104 to 121 atoms): 28 to 1,118 s each on 16 vCPUs (AMD EPYC, Intel Xeon).", "a search for a fragment's poses with the learned potential PET-MAD (101 atoms): 1,274 s on 16 vCPUs (AMD EPYC).", "a search for a fragment's poses among spectators with the learned potential PET-MAD (121 atoms): 975 s on 16 vCPUs (AMD EPYC).", "r²SCAN+rVV10 single point on a slab in our DFT code, with a search for lower electronic states, 3 runs (104 to 121 atoms): 200 to 261 s each on 16 vCPUs (AMD EPYC, Intel Xeon).", "optB88-vdW single point on a slab in our DFT code, with a search for lower electronic states, 3 runs (104 to 121 atoms): 81 to 99 s each on 16 vCPUs (AMD EPYC, Intel Xeon).", "RPBE single point on a slab in our DFT code, with a search for lower electronic states, 3 runs (104 to 121 atoms): 54 to 69 s each on 16 vCPUs (AMD EPYC, Intel Xeon).", "rev-vdW-DF2 force constants of an adsorbate by finite differences in our DFT code, 3 runs (121 atoms): 660 to 860 s each on 16 vCPUs (AMD EPYC, Intel Xeon).", "rev-vdW-DF2 relaxation with a molecule's height held in our DFT code, with the learned potential PET-MAD choosing the steps, 2 runs (121 atoms): 58 to 97 s each on 16 vCPUs (AMD EPYC, Intel Xeon)."]}